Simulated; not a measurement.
{"formula": "NbVCu2Si4", "space_group": "P4mm", "property": "electric field gradients and quadrupole couplings", "method": {"name": "r²SCAN", "program": "dft", "known_error": "In our tests on 74 crystals, 83 quadrupole couplings of various elements lay typically 10% from the measured ones, and within 25% four times in five, though small ones can be far off."}, "notes": ["The gradients are for atoms at rest. Vzz is the tensor's principal value of largest size. A coupling is the size of eQVzz/h, for the isotope's tabulated quadrupole moment Q (Stone, IAEA, INDC(NDS)-0833, 2021). A site's number counts its element's sites in the structure's order."], "caution": "Some of these results are doubtful; see the notes after them.", "values": {"sites": {"Nb": {"Vzz_1e21_V_per_m2": -1.9, "asymmetry": 0.0, "isotope": "93Nb", "quadrupole_coupling_size_MHz": 14.7, "highest_NQR_line_MHz": 2.45}, "V": {"Vzz_1e21_V_per_m2": -2.85, "asymmetry": 0.0, "isotope": "51V", "quadrupole_coupling_size_MHz": 3.58, "highest_NQR_line_MHz": 0.768}, "Cu": {"Vzz_1e21_V_per_m2": 1.8, "asymmetry": 0.03, "Vzz_axis": "along c", "isotope": "63Cu", "quadrupole_coupling_size_MHz": 9.55, "highest_NQR_line_MHz": 4.78}, "Si1": {"Vzz_1e21_V_per_m2": 3.58, "asymmetry": 0.0}, "Si2": {"Vzz_1e21_V_per_m2": 3.89, "asymmetry": 0.0}, "Si3": {"Vzz_1e21_V_per_m2": -2.55, "asymmetry": 0.03}}}, "structure": {"cell": {"a": 3.526, "c": 8.526}, "sites": [["Nb", "1a", 0, 0, 0], ["V", "1b", 0.5, 0.5, 0.4483], ["Cu", "2c", 0.5, 0, 0.7126], ["Si", "1a", 0, 0, 0.5232], ["Si", "1b", 0.5, 0.5, 0.9028], ["Si", "2c", 0.5, 0, 0.2328]], "relaxed_in": "r²SCAN", "starting_structure": "a calculated one from the Open Quantum Materials Database"}, "ground_state": {"method": "r²SCAN", "program": "dft", "energy_above_hull_meV_per_atom": 22, "magnetic_order": "none"}, "notes_on_the_results": {"notes": ["By Löwdin's projections, Cu's d orbitals hold 9.69 electrons, and dxy + dx²−y² − (dxz + dyz)/2 − dz² is +0.03, with z along the axis of Vzz. These counts move charge from anions to cations, so they compare only between sites with like neighbours, and to about 0.03 electron. A positive imbalance makes Vzz more positive, but uneven p orbitals, which aren't counted, often outweigh it.", "At Nb, V, Si1, Si2 and Si3, a coarser mesh of k-points may change the gradient by up to a quarter, or by 0.04 × 10²¹ V/m² where it is small."]}, "run_times": {"this_property": ["r²SCAN single point with electric field gradients (8 atoms, 3,888 k-points): 23 s on 16 vCPUs (AMD EPYC).", "r²SCAN single point with electric field gradients (8 atoms, 1,690 k-points): 32 s on 4 vCPUs (AMD EPYC).", "r²SCAN single point (8 atoms, 784 k-points): 23 s on 4 vCPUs (AMD EPYC).", "Together these used 9.8 vCPU-minutes."]}}